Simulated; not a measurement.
{"material": "Y₃Si₅ on GaAs(001)", "family": "semiconductors under one contact", "design": {"semiconductor": "GaAs", "face": "(001)", "contact": "Y3Si5"}, "name": "Y₃Si₅ on GaAs(001)", "semiconductor": "GaAs", "semiconductor_face": "(001)", "contact": "Y3Si5", "contact_structure": "AlB₂ type with ordered vacancies", "contact_space_group": "P-62m", "spin": "none, so any magnetic order is left out", "terminating_element": null, "segregated_element": null, "method": "Periodic cells of alternating semiconductor and contact, each with two interfaces and its own orientation of the contact, which takes the strain. The learned potential PET-MAD chose each cell's endings and arrangement. Our DFT code then relaxed all but the semiconductor's middle in r²SCAN (PAW, 480 eV). A barrier joins r²SCAN's Fermi level to the bulk's HSE06 band edges through the electrostatic potential in that middle, with spin–orbit coupling in the valence edge. It and the interface energy are means of the cell's two interfaces. The interface energy is against the bulk semiconductor and the strained contact, whose strain energy is the learned potential's, at the chemical potentials given, and against the pure element for any added atoms. A relaxation has settled once its forces are under 0.12 eV/Å and the next step promises under 0.03 eV, or once they are under 0.35 eV/Å and two steps have gained under 0.03 eV.", "check_against_measurements": {"summary": "The calculated electron barriers were compared with 84 published values, for cleanly laid metals and a few silicides on 16 semiconductors, and their difference between two semiconductors under one contact was 0.42 eV off (root mean square), or 0.38 eV without two partly finished cases. Diamond, SiC, GaN and ZnO were then set aside, as their barriers had been 0.6 to 1.2 eV off in separate checks of changing the contact, and on the other eleven it was 0.30 eV off, against 0.58 eV for predicting none, with barriers that were 0.16 eV too low on average, and nearly 0.4 eV on ZnS, ZnTe and CdTe. The difference between two contacts on one III–V crystal was worse than predicting none, and so was that between two nitrides or other such compounds on Si or Ge. On Ge, counting a later comparison, six of the seven contacts that were calculated under 0.35 eV measure 0.49 to 0.60. The ordered alloys, InAs, GaSb, AlSb, AlP, BP, BAs, BeTe, CdSe, the polar faces of CdS, compound contacts on any of these but Si and Ge, hole barriers, interface energies and the effect of changing the face are unchecked.", "properties": {"electron barrier": {"bar": "missed, with an error in a change of 0.42 eV, against a bar of 0.40 and 1.50 for predicting no change, once two partly finished cases are counted", "least_change_taken_as_resolved": "0.45 eV"}}, "failed": {"a barrier's change between two contacts on one III–V crystal": "an error in a change of 0.22 eV, against a bar of 0.40 and 0.17 for predicting no change", "a barrier's change between two nitrides or other such compounds on Si or Ge": "an error in a change of 0.36 eV, against a bar of 0.40 and 0.26 for predicting no change"}}, "notes": ["arsenic's chemical potential is against its layers as r²SCAN relaxed them, which lie much further apart than in grey arsenic", "every interface is clean and at 0 K; the search lets the outer 3 to 4 Å of each crystal mix, which for a reactive metal can take up most or all of the contact, as that may be only 11 Å thick", "the search is short and can miss the lowest arrangement, and the barriers have no image lowering or band bending", "the k-mesh is shifted to leave out the zone's centre, so states at a band's very edge aren't sampled; a negative barrier means that the Fermi level lies in the band, and its size is rough", "VASP supplied the band edges' small steps from the k-mesh to the true extrema, and the spin–orbit shift"], "caution": "Some of these results are doubtful; see the notes after them.", "electron_barrier_eV": 0.38, "hole_barrier_eV": 0.85, "hse06_band_gap_eV": 1.23, "interface_energy_J_per_m2": -0.29, "values_are": "means over the cells", "cells_without_a_result": 0, "barrier_standard_error_eV": 0.17, "barrier_standard_error_is": "from the difference between a cell's two interfaces", "chemical_potentials_against_the_elements_eV": {"Ga": -0.45, "As": -0.45, "Y": -0.96, "Si": -0.58}, "cells": [{"contact_face": "(11-20)", "contact_strains_percent": [4.6, -3.7], "area_angstrom2": 96.5, "formula": "As54Ga48Si39Y32", "electron_barrier_eV": 0.33, "hole_barrier_eV": 0.89, "interface_energy_J_per_m2": -0.4, "rough_electron_barriers_at_the_semiconductors_upper_and_lower_faces_from_the_field_in_its_middle_eV": [0.82, -0.15], "k_mesh": [4, 2, 1], "largest_force_eV_per_angstrom": 0.11, "relaxation_settled": true, "thickest_mixed_layer_angstrom": 2.3, "contact_atoms": 71, "contact_atoms_over_3.6_angstrom_from_the_semiconductors": 48, "structure_from_the_learned_potential": {"lattice_angstrom": [[0.0, 8.019, 0.0], [-12.029, 0.0, 0.0], [6.004, 0.005, 39.368]], "species": ["Si", "Si", "Si", "Si", "Si", "Si", "Si", "Si", "Si", "Y", "Y", "Y", "Y", "Y", "Y", "As", "As", "As", "As", "As", "As", "Ga", "Ga", "Ga", "Ga", "Ga", "Ga", "As", "As", "As", "As", "As", "As", "Ga", "Ga", "Ga", "Ga", "Ga", "Ga", "As", "As", "As", "As", "As", "As", "Ga", "Ga", "Ga", "Ga", "Ga", "Ga", "As", "As", "As", "As", "As", "As", "Ga", "Ga", "Ga", "Ga", "Ga", "Ga", "As", "As", "As", "As", "As", "As", "Ga", "Ga", "Ga", "Ga", "Ga", "Ga", "As", "As", "As", "As", "As", "As", "Ga", "Ga", "Ga", "Ga", "Ga", "Ga", "As", "As", "As", "As", "As", "As", "Ga", "Ga", "Ga", "Ga", "Ga", "Ga", "As", "As", "As", "As", "As", "As", "Y", "Y", "Ga", "Ga", "Ga", "Ga", "Ga", "Ga", "As", "As", "As", "As", "As", "As", "Y", "Y", "Y", "Y", "Y", "Y", "Si", "Si", "Si", "Si", "Si", "Si", "Si", "Si", "Si", "Si", "Y", "Y", "Y", "Y", "Y", "Y", "Si", "Si", "Si", "Si", "Si", "Si", "Si", "Si", "Si", "Si", "Y", "Y", "Y", "Y", "Y", "Y", "Si", "Si", "Si", "Si", "Si", "Si", "Si", "Si", "Si", "Si", "Y", "Y", "Y", "Y", "Y", "Y"], "cartesian_positions_angstrom": [[-1.975, 6.016, -16.409], [-2.006, 2.007, -14.926], [-6.057, 2.007, -14.83], [-6.032, 6.015, -14.802], [-10.035, 6.015, -14.806], [-9.782, 2.004, -14.755], [-0.442, 6.015, -14.2], [-3.646, 6.016, -14.094], [-11.99, 2.004, -13.86], [-5.948, 4.022, -12.68], [-5.948, -0.011, -12.681], [-1.971, 3.993, -12.707], [-1.973, 0.017, -12.706], [-10.1, 7.983, -12.662], [-10.1, 4.047, -12.661], [-8.005, 6.014, -11.644], [-8.021, 2.005, -11.699], [-4.013, 2.002, -11.617], [-4.042, 6.012, -11.45], [-12.009, 6.013, -11.452], [-12.01, 2.005, -11.37], [-6.048, 2.002, -10.009], [-9.924, 6.011, -9.935], [-6.12, 6.011, -9.926], [-2.16, 1.999, -9.918], [-9.814, 2.003, -9.936], [-2.004, 6.009, -9.917], [-6.031, 3.986, -8.553], [-6.031, 0.016, -8.554], [-9.993, 8.021, -8.537], [-9.992, 4.001, -8.536], [-2.019, 3.999, -8.526], [-2.018, -0.002, -8.526], [-12.019, 3.997, -7.106], [-4.035, 4.009, -7.093], [-12.019, 0.007, -7.106], [-4.035, 8.015, -7.093], [-8.006, 0.005, -7.076], [-8.007, 4.002, -7.074], [-8.014, 6.012, -5.685], [-8.018, 2.002, -5.676], [-4.016, 6.011, -5.692], [-4.014, 2.002, -5.694], [0.003, 6.011, -5.709], [0.004, 2.001, -5.695], [-6.015, 2.005, -4.253], [-6.015, 6.015, -4.253], [-2.005, 2.005, -4.253], [-2.005, 6.015, -4.253], [-10.024, 2.005, -4.253], [-10.024, 6.015, -4.253], [-6.015, 4.01, -2.835], [-6.015, 0.0, -2.835], [-2.005, 4.01, -2.835], [-2.005, 0.0, -2.835], [-10.024, 4.01, -2.835], [-10.024, 0.0, -2.835], [-4.01, 0.0, -1.418], [-4.01, 4.01, -1.418], [0.0, 0.0, -1.418], [0.0, 4.01, -1.418], [-8.019, 0.0, -1.418], [-8.019, 4.01, -1.418], [-4.01, 2.005, 0.0], [-4.01, 6.015, 0.0], [0.0, 2.005, 0.0], [0.0, 6.015, 0.0], [-8.019, 2.005, 0.0], [-8.019, 6.015, 0.0], [-2.005, 6.015, 1.418], [-2.005, 2.005, 1.418], [-10.024, 6.015, 1.418], [-10.024, 2.005, 1.418], [-6.015, 6.015, 1.418], [-6.015, 2.005, 1.418], [-2.005, 0.0, 2.835], [-2.005, 4.01, 2.835], [-10.024, 0.0, 2.835], [-10.024, 4.01, 2.835], [-6.015, 0.0, 2.835], [-6.015, 4.01, 2.835], [0.0, 4.01, 4.253], [0.0, 0.0, 4.253], [-8.019, 4.01, 4.253], [-8.019, 0.0, 4.253], [-4.01, 4.01, 4.253], [-4.01, 0.0, 4.253], [-0.007, 6.014, 5.659], [-0.004, 2.004, 5.692], [-8.056, 6.014, 5.66], [-8.029, 2.004, 5.689], [-3.969, 6.015, 5.658], [-4.001, 2.004, 5.692], [-6.009, 6.017, 6.993], [-10.072, 6.015, 7.103], [-6.015, 2.007, 7.099], [-10.023, 2.007, 7.129], [-1.967, 6.017, 7.118], [-2.01, 2.007, 7.141], [-10.039, 8.005, 8.573], [-10.036, 4.024, 8.577], [-6.014, 7.986, 8.546], [-6.011, 4.047, 8.546], [-1.986, 4.025, 8.595], [-1.985, 8.008, 8.595], [-7.979, 6.016, 9.802], [-4.059, 6.018, 9.842], [-4.008, 3.213, 10.052], [-4.011, 0.796, 10.054], [-8.031, 3.209, 10.052], [-8.036, 0.797, 10.053], [-12.011, 0.018, 10.168], [-12.012, 4.013, 10.169], [-10.103, 6.022, 11.968], [-6.02, 6.016, 12.038], [-1.943, 6.025, 11.979], [-1.99, 2.014, 12.059], [-6.008, 2.01, 12.186], [-10.05, 2.013, 12.144], [-8.007, 8.01, 13.024], [-8.008, 4.029, 13.026], [-4.07, 8.033, 13.072], [-4.071, 4.007, 13.077], [-12.006, 0.035, 13.094], [-12.007, 3.989, 13.096], [-2.077, 6.015, 14.317], [-9.955, 6.014, 14.328], [-2.024, 2.004, 14.379], [-6.41, 2.008, 14.56], [-9.66, 2.004, 14.518], [-7.79, 6.021, 15.322], [-4.191, 6.022, 15.386], [-11.926, 2.011, 15.449], [0.001, 6.023, 15.451], [-4.13, 2.012, 15.436], [-2.024, 4.016, 16.534], [-2.025, 8.022, 16.535], [-10.038, 4.045, 16.587], [-10.036, 7.994, 16.587], [-5.986, 4.039, 16.619], [-5.988, 8.0, 16.619], [-8.038, 6.019, 17.68], [-8.017, 2.01, 17.446], [-0.303, 6.019, 17.826], [-0.203, 2.009, 17.796], [-3.783, 6.016, 17.768], [-3.823, 2.008, 17.774], [-5.954, 6.021, 18.819], [-6.016, 2.011, 18.786], [-10.112, 6.02, 18.805], [-10.018, 2.01, 18.786], [-8.019, 4.01, 19.937], [-8.018, 8.028, 19.938], [-4.045, 4.012, 19.96], [-4.044, 8.027, 19.958], [-11.966, 4.008, 19.974], [-11.966, 8.032, 19.973], [-1.985, 6.02, 20.811], [-1.991, 2.009, 20.789], [-6.139, 6.017, 21.167], [-6.114, 2.009, 21.129], [-9.882, 6.017, 21.161], [-9.906, 2.008, 21.141], [-0.009, 6.023, 22.202], [-0.054, 2.013, 22.203], [-3.96, 6.021, 22.193], [-3.933, 2.01, 22.195], [-1.99, 4.022, 23.273], [-1.988, 8.02, 23.275], [-10.067, 3.957, 23.324], [-10.068, 8.083, 23.324], [-5.934, 3.944, 23.309], [-5.934, 8.095, 23.307]]}, "structure_relaxed_in_r2scan": {"lattice_angstrom": [[0.0, 8.019, 0.0], [-12.029, 0.0, 0.0], [6.017, 0.004, 39.29]], "species": ["Si", "Si", "Si", "Si", "Si", "Si", "Si", "Si", "Si", "Y", "Y", "Y", "Y", "Y", "Y", "As", "As", "As", "As", "As", "As", "Ga", "Ga", "Ga", "Ga", "Ga", "Ga", "As", "As", "As", "As", "As", "As", "Ga", "Ga", "Ga", "Ga", "Ga", "Ga", "As", "As", "As", "As", "As", "As", "Ga", "Ga", "Ga", "Ga", "Ga", "Ga", "As", "As", "As", "As", "As", "As", "Ga", "Ga", "Ga", "Ga", "Ga", "Ga", "As", "As", "As", "As", "As", "As", "Ga", "Ga", "Ga", "Ga", "Ga", "Ga", "As", "As", "As", "As", "As", "As", "Ga", "Ga", "Ga", "Ga", "Ga", "Ga", "As", "As", "As", "As", "As", "As", "Ga", "Ga", "Ga", "Ga", "Ga", "Ga", "As", "As", "As", "As", "As", "As", "Y", "Y", "Ga", "Ga", "Ga", "Ga", "Ga", "Ga", "As", "As", "As", "As", "As", "As", "Y", "Y", "Y", "Y", "Y", "Y", "Si", "Si", "Si", "Si", "Si", "Si", "Si", "Si", "Si", "Si", "Y", "Y", "Y", "Y", "Y", "Y", "Si", "Si", "Si", "Si", "Si", "Si", "Si", "Si", "Si", "Si", "Y", "Y", "Y", "Y", "Y", "Y", "Si", "Si", "Si", "Si", "Si", "Si", "Si", "Si", "Si", "Si", "Y", "Y", "Y", "Y", "Y", "Y"], "cartesian_positions_angstrom": [[-1.943, 6.016, -16.655], [-2.031, 2.006, -14.858], [-6.043, 2.007, -14.763], [-6.146, 6.017, -14.719], [-10.083, 6.017, -14.718], [-9.785, 2.007, -14.712], [-0.632, 6.016, -14.229], [-3.818, 6.016, -13.902], [-11.996, 2.007, -13.812], [-5.948, 4.022, -12.646], [-5.948, -0.009, -12.645], [-1.97, 3.983, -12.694], [-1.971, 0.03, -12.694], [-10.074, 8.013, -12.627], [-10.074, 4.019, -12.627], [-7.998, 6.016, -11.616], [-7.989, 2.006, -11.622], [-4.032, 2.007, -11.57], [-4.039, 6.017, -11.41], [-11.986, 6.016, -11.513], [-11.992, 2.006, -11.352], [-6.028, 2.006, -9.987], [-9.914, 6.016, -9.956], [-6.175, 6.016, -9.923], [-2.151, 2.005, -9.949], [-9.817, 2.006, -9.932], [-1.938, 6.016, -9.97], [-6.021, 3.999, -8.536], [-6.021, 0.013, -8.536], [-9.991, 8.017, -8.529], [-9.991, 4.014, -8.529], [-2.004, 4.015, -8.542], [-2.004, -0.003, -8.541], [-12.018, 4.003, -7.115], [-4.014, 4.022, -7.106], [-12.017, 0.007, -7.114], [-4.015, 8.007, -7.106], [-8.005, 0.006, -7.081], [-8.005, 4.004, -7.081], [-8.015, 6.015, -5.679], [-8.018, 2.005, -5.668], [-4.011, 6.015, -5.681], [-4.007, 2.005, -5.698], [0.002, 6.015, -5.7], [0.003, 2.005, -5.691], [-6.015, 2.005, -4.253], [-6.015, 6.015, -4.253], [-2.005, 2.005, -4.253], [-2.005, 6.015, -4.253], [-10.024, 2.005, -4.253], [-10.024, 6.015, -4.253], [-6.015, 4.01, -2.835], [-6.015, 0.0, -2.835], [-2.005, 4.01, -2.835], [-2.005, 0.0, -2.835], [-10.024, 4.01, -2.835], [-10.024, 0.0, -2.835], [-4.01, 0.0, -1.418], [-4.01, 4.01, -1.418], [0.0, 0.0, -1.418], [0.0, 4.01, -1.418], [-8.019, 0.0, -1.418], [-8.019, 4.01, -1.418], [-4.01, 2.005, 0.0], [-4.01, 6.015, 0.0], [0.0, 2.005, 0.0], [0.0, 6.015, 0.0], [-8.019, 2.005, 0.0], [-8.019, 6.015, 0.0], [-2.005, 6.015, 1.418], [-2.005, 2.005, 1.418], [-10.024, 6.015, 1.418], [-10.024, 2.005, 1.418], [-6.015, 6.015, 1.418], [-6.015, 2.005, 1.418], [-2.005, 0.0, 2.835], [-2.005, 4.01, 2.835], [-10.024, 0.0, 2.835], [-10.024, 4.01, 2.835], [-6.015, 0.0, 2.835], [-6.015, 4.01, 2.835], [0.0, 4.01, 4.253], [0.0, 0.0, 4.253], [-8.019, 4.01, 4.253], [-8.019, 0.0, 4.253], [-4.01, 4.01, 4.253], [-4.01, 0.0, 4.253], [-0.004, 6.015, 5.645], [-0.003, 2.005, 5.683], [-8.047, 6.015, 5.645], [-8.022, 2.005, 5.684], [-3.973, 6.015, 5.645], [-4.006, 2.005, 5.687], [-6.007, 6.016, 7.005], [-10.064, 6.015, 7.086], [-6.015, 2.006, 7.132], [-10.023, 2.006, 7.132], [-1.966, 6.016, 7.104], [-2.008, 2.006, 7.142], [-10.027, 7.994, 8.555], [-10.027, 4.036, 8.556], [-6.014, 7.972, 8.548], [-6.013, 4.059, 8.548], [-2.004, 4.033, 8.572], [-2.004, 7.998, 8.572], [-7.964, 6.016, 9.859], [-4.062, 6.017, 9.887], [-4.011, 3.208, 10.067], [-4.011, 0.805, 10.065], [-8.036, 3.206, 10.058], [-8.036, 0.806, 10.055], [-12.017, -0.009, 10.153], [-12.018, 4.024, 10.154], [-10.084, 6.019, 11.986], [-6.024, 6.019, 12.058], [-1.967, 6.019, 11.996], [-2.002, 2.009, 12.054], [-6.026, 2.009, 12.149], [-10.053, 2.01, 12.097], [-8.007, 8.018, 13.039], [-8.007, 4.02, 13.04], [-4.058, 8.038, 13.094], [-4.058, 3.999, 13.095], [-12.017, 0.028, 13.103], [-12.017, 3.992, 13.103], [-2.091, 6.019, 14.332], [-9.919, 6.018, 14.324], [-2.023, 2.009, 14.362], [-6.31, 2.011, 14.504], [-9.781, 2.009, 14.451], [-7.734, 6.02, 15.29], [-4.23, 6.021, 15.375], [-11.958, 2.011, 15.456], [0.015, 6.021, 15.406], [-4.105, 2.011, 15.435], [-2.016, 4.027, 16.524], [-2.016, 8.012, 16.524], [-10.032, 4.046, 16.586], [-10.034, 7.994, 16.586], [-5.989, 4.024, 16.634], [-5.989, 8.017, 16.634], [-8.023, 6.02, 17.656], [-8.031, 2.011, 17.513], [-0.175, 6.02, 17.742], [-0.204, 2.01, 17.82], [-3.831, 6.02, 17.749], [-3.821, 2.01, 17.774], [-5.965, 6.021, 18.801], [-6.004, 2.011, 18.803], [-10.063, 6.021, 18.814], [-10.027, 2.011, 18.794], [-8.015, 4.029, 19.972], [-8.016, 8.011, 19.973], [-4.059, 4.02, 19.972], [-4.058, 8.02, 19.972], [-11.961, 4.032, 19.974], [-11.961, 8.009, 19.975], [-2.009, 6.02, 20.906], [-1.986, 2.01, 20.789], [-6.048, 6.019, 21.128], [-6.107, 2.01, 21.136], [-9.952, 6.02, 21.156], [-9.92, 2.01, 21.145], [-0.022, 6.02, 22.229], [-0.043, 2.011, 22.211], [-3.967, 6.021, 22.231], [-3.929, 2.011, 22.196], [-1.996, 4.023, 23.259], [-1.996, 8.018, 23.259], [-10.062, 4.0, 23.319], [-10.061, 8.04, 23.32], [-5.935, 3.946, 23.311], [-5.935, 8.094, 23.31]]}}, {"contact_face": "(11-20)", "contact_strains_percent": [4.6, -3.7], "area_angstrom2": 96.5, "formula": "As53Ga48Si39Y32", "electron_barrier_eV": 0.66, "hole_barrier_eV": 0.57, "interface_energy_J_per_m2": -0.41, "rough_electron_barriers_at_the_semiconductors_upper_and_lower_faces_from_the_field_in_its_middle_eV": [0.52, 0.8], "k_mesh": [4, 2, 1], "largest_force_eV_per_angstrom": 0.093, "relaxation_settled": true, "thickest_mixed_layer_angstrom": 2.8, "contact_atoms": 71, "contact_atoms_over_3.6_angstrom_from_the_semiconductors": 46, "structure_from_the_learned_potential": {"lattice_angstrom": [[8.019, 0.0, 0.0], [0.0, 12.029, 0.0], [-4.014, 2.01, 39.047]], "species": ["Si", "Si", "Si", "Si", "Si", "Si", "Si", "Si", "Si", "Si", "Y", "Y", "Y", "Y", "Y", "Y", "As", "As", "As", "As", "As", "As", "Ga", "Ga", "Ga", "Ga", "Ga", "Ga", "Y", "Y", "As", "As", "As", "As", "As", "As", "Ga", "Ga", "Ga", "Ga", "Ga", "Ga", "As", "As", "As", "As", "As", "As", "Ga", "Ga", "Ga", "Ga", "Ga", "Ga", "As", "As", "As", "As", "As", "As", "Ga", "Ga", "Ga", "Ga", "Ga", "Ga", "As", "As", "As", "As", "As", "As", "Ga", "Ga", "Ga", "Ga", "Ga", "Ga", "As", "As", "As", "As", "As", "As", "Ga", "Ga", "Ga", "Ga", "Ga", "Ga", "As", "As", "As", "As", "As", "As", "Ga", "Ga", "Ga", "Ga", "Ga", "Ga", "As", "As", "As", "As", "As", "As", "Ga", "Ga", "Ga", "Ga", "Ga", "Ga", "As", "As", "As", "As", "As", "Y", "Y", "Y", "Y", "Y", "Y", "Si", "Si", "Si", "Si", "Si", "Si", "Si", "Si", "Si", "Y", "Y", "Y", "Y", "Y", "Y", "Si", "Si", "Si", "Si", "Si", "Si", "Si", "Si", "Si", "Si", "Y", "Y", "Y", "Y", "Y", "Y", "Si", "Si", "Si", "Si", "Si", "Si", "Si", "Si", "Si", "Si", "Y", "Y", "Y", "Y", "Y", "Y"], "cartesian_positions_angstrom": [[8.027, 6.014, -17.386], [4.014, 6.008, -15.572], [4.015, 1.813, -15.295], [4.016, 10.211, -15.292], [8.024, 1.707, -15.236], [8.024, 10.305, -15.244], [8.023, 3.999, -14.415], [8.027, 8.018, -14.421], [4.012, 3.991, -14.292], [4.014, 8.029, -14.298], [6.042, 6.015, -13.104], [6.015, 10.023, -13.018], [1.984, 6.012, -13.106], [6.012, 2.005, -13.019], [2.011, 2.005, -13.022], [2.012, 10.024, -13.026], [8.023, 12.028, -12.628], [8.022, 4.05, -12.053], [8.024, 7.982, -12.058], [4.009, 12.028, -12.021], [4.012, 4.086, -11.938], [4.011, 7.939, -11.942], [6.8, 10.057, -10.048], [6.81, 1.95, -10.058], [6.021, 6.011, -10.182], [1.993, 6.014, -10.183], [1.201, 1.955, -10.057], [1.191, 10.068, -10.069], [4.007, 1.956, -9.814], [3.998, 10.067, -9.818], [6.012, 8.012, -8.597], [6.015, 4.006, -8.602], [5.968, 12.023, -8.512], [2.009, 4.01, -8.602], [2.006, 8.018, -8.604], [2.049, 12.025, -8.515], [8.021, 8.021, -7.137], [8.02, 4.002, -7.138], [4.011, 4.048, -7.13], [4.006, 7.976, -7.129], [8.019, -0.003, -7.084], [4.005, -0.003, -6.965], [4.01, 2.05, -5.657], [4.01, 6.011, -5.674], [4.01, 9.974, -5.656], [8.02, 2.014, -5.687], [8.02, 6.011, -5.696], [8.02, 10.011, -5.687], [6.015, 10.024, -4.253], [6.015, 2.005, -4.253], [6.015, 6.015, -4.253], [2.005, 10.024, -4.253], [2.005, 2.005, -4.253], [2.005, 6.015, -4.253], [6.015, 0.0, -2.835], [6.015, 4.01, -2.835], [6.015, 8.019, -2.835], [2.005, 12.029, -2.835], [2.005, 4.01, -2.835], [2.005, 8.019, -2.835], [0.0, 8.019, -1.418], [0.0, 0.0, -1.418], [0.0, 4.01, -1.418], [4.01, 8.019, -1.418], [4.01, 0.0, -1.418], [4.01, 4.01, -1.418], [0.0, 10.024, 0.0], [0.0, 2.005, 0.0], [0.0, 6.015, 0.0], [4.01, 10.024, 0.0], [4.01, 2.005, 0.0], [4.01, 6.015, 0.0], [2.005, 6.015, 1.418], [2.005, 10.024, 1.418], [2.005, 2.005, 1.418], [6.015, 6.015, 1.418], [6.015, 10.024, 1.418], [6.015, 2.005, 1.418], [2.005, 8.019, 2.835], [2.005, 12.029, 2.835], [2.005, 4.01, 2.835], [6.015, 8.019, 2.835], [6.015, 12.029, 2.835], [6.015, 4.01, 2.835], [4.01, 4.01, 4.253], [4.01, 8.019, 4.253], [4.01, 0.0, 4.253], [8.019, 4.01, 4.253], [8.019, 8.019, 4.253], [8.019, 0.0, 4.253], [4.009, 6.016, 5.651], [4.009, 10.035, 5.708], [4.008, 1.99, 5.706], [8.018, 6.017, 5.647], [8.018, 10.029, 5.675], [8.018, 1.996, 5.699], [2.002, 6.017, 7.028], [6.015, 6.017, 7.029], [1.982, 10.151, 7.116], [6.034, 10.15, 7.116], [2.006, 1.881, 7.132], [6.011, 1.879, 7.132], [1.991, 8.027, 8.439], [6.029, 8.027, 8.44], [6.055, 4.016, 8.447], [1.962, 4.017, 8.45], [1.752, -0.001, 8.709], [6.265, -0.002, 8.71], [4.009, 11.746, 9.48], [4.009, 4.224, 9.732], [4.01, 7.997, 9.796], [0.001, 7.87, 9.843], [-0.002, 4.03, 9.929], [0.004, 1.784, 11.007], [4.011, 2.001, 11.203], [-0.003, 10.003, 11.273], [4.008, 9.984, 11.375], [4.007, 6.02, 11.454], [-0.003, 6.045, 11.537], [6.054, 11.981, 12.232], [1.965, 11.979, 12.236], [5.971, 8.017, 12.415], [2.044, 8.017, 12.416], [6.022, 3.998, 12.392], [1.992, 3.998, 12.394], [-0.001, 2.084, 13.424], [4.009, 2.002, 13.578], [0.0, 9.781, 13.64], [0.0, 7.427, 14.404], [4.011, 8.01, 14.581], [4.011, 11.87, 14.517], [4.009, 4.132, 14.584], [-0.002, 4.218, 14.59], [-0.0, 12.004, 14.573], [1.977, 2.004, 15.692], [6.039, 2.003, 15.692], [2.049, 5.956, 15.828], [5.968, 5.957, 15.826], [2.024, 10.034, 15.76], [5.993, 10.034, 15.76], [4.008, 8.004, 16.878], [-0.002, 8.002, 16.776], [4.007, 0.247, 16.925], [-0.002, 0.192, 16.943], [4.01, 3.698, 16.986], [-0.001, 3.821, 16.962], [4.01, 10.095, 17.951], [-0.0, 10.057, 17.98], [4.011, 5.918, 17.986], [-0.0, 5.966, 18.014], [2.013, 8.023, 19.123], [6.005, 8.023, 19.125], [1.998, 11.987, 19.134], [6.019, 11.988, 19.134], [1.996, 4.038, 19.158], [6.022, 4.038, 19.159], [4.008, 1.999, 20.008], [-0.001, 1.992, 20.024], [4.007, 6.054, 20.302], [-0.002, 6.199, 20.367], [4.009, 9.984, 20.28], [0.002, 9.853, 20.352], [4.011, 3.96, 21.422], [0.0, 4.0, 21.38], [4.01, 12.069, 21.414], [0.001, 12.032, 21.383], [1.993, 2.005, 22.43], [6.027, 2.004, 22.429], [2.006, 5.944, 22.532], [6.01, 5.944, 22.532], [2.008, 10.091, 22.526], [6.013, 10.092, 22.523]]}, "structure_relaxed_in_r2scan": {"lattice_angstrom": [[8.019, 0.0, 0.0], [0.0, 12.029, 0.0], [-4.017, 2.001, 39.056]], "species": ["Si", "Si", "Si", "Si", "Si", "Si", "Si", "Si", "Si", "Si", "Y", "Y", "Y", "Y", "Y", "Y", "As", "As", "As", "As", "As", "As", "Ga", "Ga", "Ga", "Ga", "Ga", "Ga", "Y", "Y", "As", "As", "As", "As", "As", "As", "Ga", "Ga", "Ga", "Ga", "Ga", "Ga", "As", "As", "As", "As", "As", "As", "Ga", "Ga", "Ga", "Ga", "Ga", "Ga", "As", "As", "As", "As", "As", "As", "Ga", "Ga", "Ga", "Ga", "Ga", "Ga", "As", "As", "As", "As", "As", "As", "Ga", "Ga", "Ga", "Ga", "Ga", "Ga", "As", "As", "As", "As", "As", "As", "Ga", "Ga", "Ga", "Ga", "Ga", "Ga", "As", "As", "As", "As", "As", "As", "Ga", "Ga", "Ga", "Ga", "Ga", "Ga", "As", "As", "As", "As", "As", "As", "Ga", "Ga", "Ga", "Ga", "Ga", "Ga", "As", "As", "As", "As", "As", "Y", "Y", "Y", "Y", "Y", "Y", "Si", "Si", "Si", "Si", "Si", "Si", "Si", "Si", "Si", "Y", "Y", "Y", "Y", "Y", "Y", "Si", "Si", "Si", "Si", "Si", "Si", "Si", "Si", "Si", "Si", "Y", "Y", "Y", "Y", "Y", "Y", "Si", "Si", "Si", "Si", "Si", "Si", "Si", "Si", "Si", "Si", "Y", "Y", "Y", "Y", "Y", "Y"], "cartesian_positions_angstrom": [[8.022, 6.018, -17.432], [4.012, 6.011, -15.584], [4.012, 1.842, -15.284], [4.012, 10.183, -15.286], [8.021, 1.822, -15.285], [8.022, 10.192, -15.292], [8.022, 4.078, -14.427], [8.02, 7.939, -14.426], [4.012, 4.009, -14.294], [4.011, 8.017, -14.292], [6.037, 6.011, -13.072], [6.02, 10.0, -13.031], [1.985, 6.011, -13.072], [6.022, 2.019, -13.029], [2.0, 2.02, -13.03], [2.002, 9.999, -13.032], [8.022, 12.019, -12.646], [8.021, 4.024, -12.067], [8.021, 8.002, -12.066], [4.011, 12.025, -12.065], [4.011, 4.051, -11.949], [4.012, 7.973, -11.947], [6.824, 10.042, -10.058], [6.825, 1.985, -10.057], [5.982, 6.014, -10.143], [2.037, 6.014, -10.144], [1.191, 1.986, -10.06], [1.188, 10.042, -10.062], [4.008, 1.94, -9.848], [4.006, 10.084, -9.846], [6.001, 8.031, -8.572], [6.002, 3.996, -8.571], [5.961, 12.027, -8.531], [2.015, 3.996, -8.572], [2.015, 8.031, -8.573], [2.056, 12.027, -8.532], [8.018, 8.021, -7.128], [8.019, 4.007, -7.127], [4.008, 4.043, -7.105], [4.008, 7.984, -7.106], [8.019, -0.001, -7.116], [4.008, -0.002, -6.984], [4.01, 2.041, -5.645], [4.01, 6.014, -5.662], [4.01, 9.986, -5.645], [8.02, 2.008, -5.684], [8.02, 6.014, -5.685], [8.019, 10.02, -5.684], [6.015, 10.024, -4.253], [6.015, 2.005, -4.253], [6.015, 6.015, -4.253], [2.005, 10.024, -4.253], [2.005, 2.005, -4.253], [2.005, 6.015, -4.253], [6.015, 0.0, -2.835], [6.015, 4.01, -2.835], [6.015, 8.019, -2.835], [2.005, 12.029, -2.835], [2.005, 4.01, -2.835], [2.005, 8.019, -2.835], [0.0, 8.019, -1.418], [0.0, 0.0, -1.418], [0.0, 4.01, -1.418], [4.01, 8.019, -1.418], [4.01, 0.0, -1.418], [4.01, 4.01, -1.418], [0.0, 10.024, 0.0], [0.0, 2.005, 0.0], [0.0, 6.015, 0.0], [4.01, 10.024, 0.0], [4.01, 2.005, 0.0], [4.01, 6.015, 0.0], [2.005, 6.015, 1.418], [2.005, 10.024, 1.418], [2.005, 2.005, 1.418], [6.015, 6.015, 1.418], [6.015, 10.024, 1.418], [6.015, 2.005, 1.418], [2.005, 8.019, 2.835], [2.005, 12.029, 2.835], [2.005, 4.01, 2.835], [6.015, 8.019, 2.835], [6.015, 12.029, 2.835], [6.015, 4.01, 2.835], [4.01, 4.01, 4.253], [4.01, 8.019, 4.253], [4.01, 0.0, 4.253], [8.019, 4.01, 4.253], [8.019, 8.019, 4.253], [8.019, 0.0, 4.253], [4.008, 6.018, 5.648], [4.007, 10.032, 5.697], [4.008, 1.993, 5.694], [8.018, 6.014, 5.65], [8.017, 10.03, 5.672], [8.018, 1.998, 5.698], [2.004, 6.012, 7.042], [6.011, 6.012, 7.042], [1.985, 10.151, 7.12], [6.029, 10.15, 7.12], [2.012, 1.875, 7.136], [6.003, 1.874, 7.136], [1.992, 8.03, 8.436], [6.02, 8.029, 8.436], [6.033, 4.006, 8.442], [1.978, 4.006, 8.442], [1.743, -0.006, 8.708], [6.269, -0.006, 8.707], [4.006, 11.706, 9.486], [4.006, 4.22, 9.768], [4.006, 7.985, 9.805], [-0.004, 7.853, 9.828], [-0.004, 4.012, 9.888], [-0.004, 1.827, 11.061], [4.005, 1.998, 11.227], [-0.004, 10.006, 11.232], [4.005, 9.975, 11.362], [4.005, 6.031, 11.453], [-0.004, 6.004, 11.473], [6.059, 11.969, 12.272], [1.952, 11.968, 12.273], [6.006, 8.032, 12.402], [2.004, 8.032, 12.401], [6.029, 3.974, 12.416], [1.982, 3.974, 12.417], [-0.004, 2.076, 13.471], [4.005, 2.015, 13.602], [-0.005, 9.831, 13.612], [-0.004, 7.558, 14.451], [4.005, 7.991, 14.536], [4.005, 11.833, 14.5], [4.005, 4.204, 14.553], [-0.004, 4.18, 14.6], [-0.004, 12.017, 14.584], [1.993, 2.004, 15.703], [6.018, 2.004, 15.702], [2.028, 5.982, 15.82], [5.983, 5.982, 15.821], [1.996, 10.016, 15.741], [6.015, 10.015, 15.741], [4.005, 8.02, 16.818], [-0.004, 8.016, 16.783], [4.005, 0.173, 16.888], [-0.005, 0.222, 16.954], [4.005, 3.788, 16.924], [-0.005, 3.79, 16.962], [4.006, 10.082, 17.94], [-0.004, 10.083, 17.963], [4.006, 5.95, 17.968], [-0.004, 5.957, 17.993], [2.02, 8.014, 19.094], [5.992, 8.014, 19.094], [2.008, 11.968, 19.134], [6.002, 11.969, 19.134], [2.005, 4.061, 19.156], [6.006, 4.06, 19.156], [4.005, 1.998, 20.131], [-0.004, 1.996, 20.049], [4.005, 6.043, 20.29], [-0.004, 6.131, 20.329], [4.005, 9.984, 20.266], [-0.004, 9.907, 20.306], [4.005, 3.994, 21.423], [-0.004, 3.978, 21.412], [4.005, 12.028, 21.417], [-0.005, 12.046, 21.411], [2.016, 1.995, 22.462], [5.993, 1.995, 22.462], [2.013, 5.954, 22.511], [5.998, 5.954, 22.511], [2.01, 10.075, 22.507], [6.001, 10.075, 22.508]]}}, {"contact_face": "(11-21)", "contact_strains_percent": [6.5, -1.4], "area_angstrom2": 64.3, "formula": "As36Ga32Si24Y21", "electron_barrier_eV": 0.14, "hole_barrier_eV": 1.08, "interface_energy_J_per_m2": -0.06, "rough_electron_barriers_at_the_semiconductors_upper_and_lower_faces_from_the_field_in_its_middle_eV": [0.05, 0.23], "k_mesh": [4, 4, 1], "largest_force_eV_per_angstrom": 0.096, "relaxation_settled": true, "thickest_mixed_layer_angstrom": 2.8, "contact_atoms": 45, "contact_atoms_over_3.6_angstrom_from_the_semiconductors": 31, "structure_from_the_learned_potential": {"lattice_angstrom": [[8.019, 0.0, 0.0], [0.0, 8.019, 0.0], [2.565, -3.872, 39.795]], "species": ["Si", "Si", "Y", "Y", "Y", "Si", "Si", "Si", "As", "Y", "Y", "Y", "As", "As", "As", "Y", "Ga", "Ga", "Ga", "Ga", "As", "As", "As", "As", "Ga", "Ga", "Ga", "Ga", "As", "As", "As", "As", "Ga", "Ga", "Ga", "Ga", "As", "As", "As", "As", "Ga", "Ga", "Ga", "Ga", "As", "As", "As", "As", "Ga", "Ga", "Ga", "Ga", "As", "As", "As", "As", "Ga", "Ga", "Ga", "Ga", "As", "As", "As", "As", "Ga", "Ga", "Ga", "Ga", "As", "As", "As", "As", "Ga", "Ga", "Ga", "Ga", "As", "As", "As", "Y", "As", "Y", "Si", "Y", "Y", "Y", "Si", "Si", "Si", "Si", "Si", "Y", "Y", "Y", "Si", "Si", "Si", "Si", "Si", "Y", "Y", "Y", "Si", "Si", "Si", "Si", "Si", "Y", "Y", "Y", "Si", "Si", "Si"], "cartesian_positions_angstrom": [[5.769, 5.601, -15.986], [3.123, 0.142, -15.819], [2.642, 5.142, -15.742], [0.126, 7.798, -15.489], [5.357, 2.553, -15.44], [7.798, 4.768, -15.078], [2.2, 2.141, -14.973], [5.239, 7.646, -14.858], [3.218, 3.716, -13.394], [5.712, 5.349, -13.083], [3.424, 0.612, -12.728], [0.473, 3.138, -12.682], [5.828, 2.258, -12.26], [0.039, 5.951, -11.589], [3.976, 6.32, -11.132], [3.957, 3.548, -10.509], [1.533, 1.771, -10.186], [6.985, 1.943, -10.034], [6.22, 6.11, -9.913], [1.817, 6.033, -9.896], [6.09, 3.97, -8.589], [6.079, 0.118, -8.575], [1.944, 3.898, -8.552], [1.908, 0.011, -8.5], [4.005, 0.041, -7.19], [4.025, 3.994, -7.084], [7.98, 8.01, -7.055], [8.007, 3.991, -7.027], [4.019, 6.047, -5.737], [4.011, 1.99, -5.688], [8.018, 6.011, -5.663], [8.016, 1.986, -5.651], [6.015, 2.005, -4.253], [6.015, 6.015, -4.253], [2.005, 2.005, -4.253], [2.005, 6.015, -4.253], [6.015, 4.01, -2.835], [6.015, 0.0, -2.835], [2.005, 4.01, -2.835], [2.005, 0.0, -2.835], [0.0, 0.0, -1.418], [0.0, 4.01, -1.418], [4.01, 0.0, -1.418], [4.01, 4.01, -1.418], [0.0, 2.005, 0.0], [0.0, 6.015, 0.0], [4.01, 2.005, 0.0], [4.01, 6.015, 0.0], [2.005, 6.015, 1.418], [2.005, 2.005, 1.418], [6.015, 6.015, 1.418], [6.015, 2.005, 1.418], [2.005, 0.0, 2.835], [2.005, 4.01, 2.835], [6.015, 0.0, 2.835], [6.015, 4.01, 2.835], [4.01, 4.01, 4.253], [4.01, 0.0, 4.253], [8.019, 4.01, 4.253], [8.019, 0.0, 4.253], [4.034, 6.009, 5.694], [4.031, 2.012, 5.673], [8.001, 6.005, 5.703], [7.99, 2.01, 5.686], [2.007, 2.103, 7.018], [2.013, 5.926, 7.058], [6.0, 1.987, 7.138], [6.013, 6.015, 7.16], [2.018, 0.026, 8.316], [5.985, 3.984, 8.581], [2.04, 3.995, 8.583], [5.945, 8.02, 8.628], [0.184, 0.162, 9.804], [7.989, 3.992, 9.945], [3.69, 0.082, 10.002], [4.057, 3.952, 10.084], [0.22, 6.118, 11.315], [3.867, 6.035, 11.488], [0.124, 2.002, 11.523], [6.006, 7.913, 11.714], [3.955, 1.984, 11.706], [1.918, 4.112, 12.522], [7.434, 5.69, 13.57], [6.589, 2.79, 13.809], [1.594, 0.462, 13.833], [4.595, 5.66, 14.218], [3.749, 2.801, 14.434], [6.63, 7.824, 14.437], [2.21, 6.217, 15.787], [7.515, 1.289, 16.143], [5.173, 3.541, 16.282], [4.524, 0.587, 16.409], [1.903, 3.258, 16.568], [7.246, 6.025, 16.65], [1.483, 0.197, 16.891], [4.182, 5.583, 17.071], [7.672, 3.725, 18.439], [2.803, 1.105, 18.756], [5.051, 6.966, 18.865], [2.061, 6.15, 19.039], [7.56, 0.793, 19.111], [4.733, 3.584, 19.174], [7.047, 5.767, 19.588], [1.701, 3.104, 19.56], [5.194, 1.217, 20.882], [0.42, 6.624, 21.44], [2.578, 4.453, 21.424], [7.635, 3.686, 21.68], [5.064, 6.341, 21.768], [2.305, 1.072, 21.676], [4.595, 3.293, 22.058], [7.229, 0.598, 22.03], [2.766, 6.817, 23.558]]}, "structure_relaxed_in_r2scan": {"lattice_angstrom": [[8.019, 0.0, 0.0], [0.0, 8.019, 0.0], [2.592, -3.87, 39.831]], "species": ["Si", "Si", "Y", "Y", "Y", "Si", "Si", "Si", "As", "Y", "Y", "Y", "As", "As", "As", "Y", "Ga", "Ga", "Ga", "Ga", "As", "As", "As", "As", "Ga", "Ga", "Ga", "Ga", "As", "As", "As", "As", "Ga", "Ga", "Ga", "Ga", "As", "As", "As", "As", "Ga", "Ga", "Ga", "Ga", "As", "As", "As", "As", "Ga", "Ga", "Ga", "Ga", "As", "As", "As", "As", "Ga", "Ga", "Ga", "Ga", "As", "As", "As", "As", "Ga", "Ga", "Ga", "Ga", "As", "As", "As", "As", "Ga", "Ga", "Ga", "Ga", "As", "As", "As", "Y", "As", "Y", "Si", "Y", "Y", "Y", "Si", "Si", "Si", "Si", "Si", "Y", "Y", "Y", "Si", "Si", "Si", "Si", "Si", "Y", "Y", "Y", "Si", "Si", "Si", "Si", "Si", "Y", "Y", "Y", "Si", "Si", "Si"], "cartesian_positions_angstrom": [[5.76, 5.602, -15.977], [3.069, 0.148, -15.823], [2.66, 5.193, -15.736], [0.068, 7.842, -15.535], [5.299, 2.532, -15.483], [7.791, 4.83, -15.056], [2.208, 2.177, -15.018], [5.185, 7.629, -14.894], [3.236, 3.722, -13.379], [5.688, 5.35, -13.125], [3.382, 0.576, -12.811], [0.455, 3.153, -12.805], [5.835, 2.206, -12.247], [0.077, 5.966, -11.537], [3.985, 6.342, -11.099], [3.962, 3.544, -10.59], [1.524, 1.794, -10.144], [6.984, 1.94, -10.046], [6.218, 6.111, -9.918], [1.848, 6.015, -9.86], [6.071, 3.971, -8.575], [6.106, 0.106, -8.549], [1.967, 3.89, -8.514], [1.934, 0.008, -8.474], [4.029, 0.034, -7.189], [4.031, 3.993, -7.098], [8.003, 8.011, -7.036], [8.008, 3.996, -7.052], [4.021, 6.041, -5.718], [4.015, 1.99, -5.678], [8.016, 6.003, -5.648], [8.018, 2.0, -5.638], [6.015, 2.005, -4.253], [6.015, 6.015, -4.253], [2.005, 2.005, -4.253], [2.005, 6.015, -4.253], [6.015, 4.01, -2.835], [6.015, 0.0, -2.835], [2.005, 4.01, -2.835], [2.005, 0.0, -2.835], [0.0, 0.0, -1.418], [0.0, 4.01, -1.418], [4.01, 0.0, -1.418], [4.01, 4.01, -1.418], [0.0, 2.005, 0.0], [0.0, 6.015, 0.0], [4.01, 2.005, 0.0], [4.01, 6.015, 0.0], [2.005, 6.015, 1.418], [2.005, 2.005, 1.418], [6.015, 6.015, 1.418], [6.015, 2.005, 1.418], [2.005, 0.0, 2.835], [2.005, 4.01, 2.835], [6.015, 0.0, 2.835], [6.015, 4.01, 2.835], [4.01, 4.01, 4.253], [4.01, 0.0, 4.253], [8.019, 4.01, 4.253], [8.019, 0.0, 4.253], [4.04, 6.008, 5.678], [4.037, 2.011, 5.655], [8.013, 6.002, 5.679], [8.003, 2.007, 5.668], [2.019, 2.092, 7.024], [2.02, 5.917, 7.065], [6.013, 1.983, 7.127], [6.029, 6.006, 7.15], [2.038, 0.015, 8.307], [6.009, 3.974, 8.548], [2.059, 3.98, 8.568], [5.974, 8.012, 8.571], [0.186, 0.136, 9.782], [8.005, 3.973, 9.942], [3.742, 0.058, 9.979], [4.096, 3.903, 10.075], [0.275, 6.083, 11.293], [3.902, 5.975, 11.441], [0.126, 1.983, 11.518], [6.068, 7.822, 11.695], [4.016, 1.946, 11.668], [1.913, 4.088, 12.505], [7.342, 5.618, 13.534], [6.445, 2.72, 13.758], [1.509, 0.487, 13.96], [4.536, 5.676, 14.235], [3.658, 2.781, 14.46], [6.585, 7.763, 14.423], [2.217, 6.283, 15.854], [7.521, 1.24, 16.098], [5.071, 3.566, 16.264], [4.488, 0.613, 16.44], [1.908, 3.284, 16.658], [7.222, 6.072, 16.677], [1.481, 0.246, 16.941], [4.164, 5.613, 17.088], [7.701, 3.797, 18.488], [2.771, 1.142, 18.79], [5.045, 6.973, 18.881], [2.028, 6.154, 19.048], [7.564, 0.832, 19.136], [4.72, 3.644, 19.2], [7.02, 5.801, 19.602], [1.692, 3.128, 19.599], [5.236, 1.302, 20.916], [0.354, 6.666, 21.423], [2.576, 4.446, 21.425], [7.629, 3.7, 21.724], [5.079, 6.386, 21.813], [2.319, 1.122, 21.72], [4.604, 3.331, 22.092], [7.231, 0.634, 22.068], [2.797, 6.885, 23.632]]}}], "notes_on_the_results": {"notes": ["in cells 1, 2 and 3 the two interfaces together are rich in the semiconductor's anions, as the search could choose among a face's endings and add atoms; a real contact with fewer to draw on could have another barrier", "the chemical potentials given are in the middle of the range that the two crystals allow; the search could add or remove atoms at those, as if from a reservoir, and the interface energy includes what that gained; had the two crystals been their only source, with pure elements left over, the same cells would give about 0.6 J/m², or less if those elements reacted in turn", "at electron barriers under 0.23 eV the Fermi level is inside r²SCAN's own conduction band, whose electrons may hold the barrier up", "in all of its cells the two crystals have mixed, so the interface isn't abrupt: the barrier there is that of the mixed layer found, and not of the contact's own crystal and face, and the interface energy includes the heat of that reaction, as far as this thin cell and short search let it go", "the calculated gap is 0.2 to 0.4 eV narrower than the measured one"]}, "run_times": ["structure search with the learned potential PET-MAD, 3 runs (113 to 173 atoms): 548 to 765 s each on 16 vCPUs (AMD EPYC).", "r²SCAN relaxation in our DFT code, 3 runs (113 to 173 atoms): 79 to 235 s each on 16 vCPUs (AMD EPYC).", "r²SCAN single point in our DFT code (173 atoms): 157 s on 60 vCPUs (AMD EPYC).", "r²SCAN single point in our DFT code (172 atoms): 95 s on 60 vCPUs (AMD EPYC).", "r²SCAN single point in our DFT code (113 atoms): 108 s on 16 vCPUs (AMD EPYC)."]}